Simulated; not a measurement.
{"series": "Guests put into the same voids of amorphous Ta₄N, in which only the guest changes", "guest": "Na", "host": "amorphous Ta₄N", "what": "One extra Na atom, put in turn into each cell's roomiest void and the roomiest that lies 4.5 Å or more from that, and the lowest way that was found out of the place in which it comes to rest. That can be the site of a host atom, which it has pushed away. These are single hops, often uphill or with neighbours moving too, and not a path across the film.", "method": "Plane-wave PAW DFT in our DFT code, in neutral cells at the host's own lattice, with a Gaussian smearing of 0.1 eV and no vibrational terms. r²SCAN relaxed the atoms to about 0.025 eV/Å, and ran climbing-image elastic bands to 0.06, at the one k-point (¼, ¼, ¼) and without the program's default test that a top has only one unstable direction. Its energies are single points with a search for lower electronic states, on a shifted 2×2×2 mesh, with a smooth cutoff centred on 510 eV, and are extrapolated to no smearing. PBEsol and RPBE have the same structures, scaled to the host's volume in that functional, with no relaxation or search of their own, so a very low barrier can come out negative. They start from r²SCAN's state, or for a foreign guest from V to Ni afresh, with a moment on it.", "search": "The learned potential PET-MAD-S 1.6 let the guest fall, up to six times, to any lower state that it found within 2 Å or behind a barrier under 0.3 eV. It then pulled it in up to 16 directions until it rested in a well 2 Å or more away, and relaxed up to six of those paths. r²SCAN ran up to four of the lowest. From r²SCAN's start, another learned potential then made bands to up to 32 points around the guest, and r²SCAN ran up to three of the lowest. Where r²SCAN met a lower start, both searches proposed again from there, for up to six rounds in all. r²SCAN's lowest band from the last start that moves the guest 1.8 Å or more is given, with any that ends in a well preferred.", "definitions": "The solution energy is the cell's with the guest, less the host's and that of an atom of the guest's element. Where the host relaxed to a lower state once the guest was taken out, that state is the reference (host_settled_by_eV). The barrier is the path's top over its start, and the top over the element is the sum of those two. Any settling of the glass along the path counts in its top and end. An element's reference is its crystal, relaxed in each functional: body-centred cubic Na. A rate is (kT/h) exp(−barrier/kT), with that prefactor assumed, for a guest that is already at the start. It ignores the hop back, and so is no rate of diffusion. Neighbours lie within 0.45 Å of the sum of the two covalent radii. Charges and volumes are Bader's, and are null where the program warned of unstable basins at or beside the guest, and for Be, whose charges proved erratic. Moments are Hirshfeld's, and in a host that is otherwise no magnet a small one on the cell alone may be an artefact. atoms_near lists those within 3.6 Å of the guest, by their x, y and z from it in Å. band is at the one k-point, and gives each image's distance of the guest from its start in Å, and its energy in eV. Of the other bands, an unfinished one was usually stopped as too high, so its top is no saddle, and one to no well ends under 0.05 eV below its top. band's_warnings are the program's own codes. estimated_change_at_a_relaxed_volume_eV comes from the pressures and the bulk modulus, and isn't included in any value.", "lab_check": "This missed its check. It rests on three loose measurements of Cu's activation energy, with a mark of 25% on average. The last probably includes the energy of solution, and our mean top over the element is 58% under it. We found no value that we could use for amorphous Ta–N, Ta–Si–N, Ti–Si–N, W–N or a carbide. In 32 scored cases in metallic glasses the same barrier was on average 53% off, and too low in all. So these single hops' barriers and rates shouldn't be taken for those of long-range diffusion. No solution energy was checked.", "known_errors": "Sites differ, so in nitrides and carbides a case's mean solution energy has a standard error of about 0.24 eV (34% of its typical size), and its mean barrier one of 0.23 eV (18%). In other hosts those are 0.16 eV (26%) and 0.18 eV (16%). A missed path leaves a barrier too high, and a missed site leaves a solution energy too high and usually its barrier too low. A settling of the glass that no run exposed counts as binding, and leaves a solution energy too low. The later rounds of the search lowered the first round's top by over 0.1 eV in 161 of 791 voids. In 5% of hops the motion across the top is chiefly the host's, so the barrier of the guest's own step may differ. In 15 cases, a search twice as hard from another seed moved 90 solution energies by a mean of 0.24 eV (31% of their mean size): 22 down and 14 up by over 0.1 eV, and at worst by 2.0. It moved 88 barriers by a mean of 0.29 eV (22% of their mean size): 22 down and 24 up by over 0.1 eV, and at worst by 2.5. It moved those 15 cases' mean barriers by a mean of 0.16 eV (12% of their mean size). Going from the one k-point to the mesh moved 1309 barriers of voids and vacancies by a mean of 0.05 eV (5% of their mean size), and a 3×3×3 mesh then moved 16 voids' barriers by a mean of 0.02 eV (1% of their mean size). VASP's r²SCAN, on the same structures, differed from 23 barriers by a mean of 0.005 eV (0.5% of their mean size). The test of a top's order left 13 voids' barriers unchanged, 12 of them in metallic glasses. Three more, in trial cells of nitrides, gave no comparison, as the repeat found a lower start. No larger cell was tried.", "the_host": {"cells": "3 periodic cells with no surface, chosen from four or five for a low energy and no strong Bragg peak, though so small a cell can be partly ordered or demixed. Learned potentials quenched them from the melt (NEP89, under 1 GPa, at about 200 K/ps; PET-MAD-S 1.6 at about 300 K/ps), with springs to keep hot anions from pairing. The learned PET-MAD-S 1.6 annealed each briefly and kept whichever of 650 or more local disturbances, swaps of unlike atoms among them, lowered it, and r²SCAN relaxed it to about zero stress. Such a glass can still settle further, and a deposited film can be more porous, less pure or crystalline.", "atoms_in_a_cell": {"N": 20, "Ta": 80}, "in_r²SCAN_without_spin": {"density_g_cm3": 15.5, "one_cell's_rough_bulk_modulus_GPa": 220, "states_at_the_Fermi_level_per_eV_and_atom": 0.56, "mean_Bader_charges_e": {"N": -1.79, "Ta": 0.45}}}, "over_the_voids": {"solution_energy_eV": {"count": 6, "mean": {"r²SCAN": 2.49, "PBEsol": 2.54, "RPBE": 2.62}, "r²SCAN's_range": [1.67], "r²SCAN's_standard_error": 0.32, "methods'_agreement_beyond_0.05_eV": {"on_each_member's_sign": {"agree": 6, "disagree": 0}, "on_each_pair's_order": {"agree": 14, "disagree": 1}}}, "barrier_eV": {"count": 6, "mean": {"r²SCAN": 2.07, "PBEsol": 2.0, "RPBE": 1.92}, "r²SCAN's_standard_error": 0.24, "methods'_agreement_beyond_0.05_eV": {"on_each_member's_sign": {"agree": 6, "disagree": 0}, "on_each_pair's_order": {"agree": 14, "disagree": 0, "too_close_to_tell": 1}}}, "top_over_the_element_eV": {"count": 6, "mean": {"r²SCAN": 4.56, "PBEsol": 4.54, "RPBE": 4.54}, "r²SCAN's_range": [3.8, 5.32], "r²SCAN's_standard_error": 0.23, "methods'_agreement_beyond_0.05_eV": {"on_each_member's_sign": {"agree": 6, "disagree": 0}, "on_each_pair's_order": {"agree": 13, "disagree": 0, "too_close_to_tell": 2}}}}, "voids": [{"cell": 1, "solution_energy_eV": {"r²SCAN": 1.67, "PBEsol": 1.93, "RPBE": 1.85}, "barrier_eV": {"r²SCAN": 2.38, "PBEsol": 2.14, "RPBE": 2.15}, "top_over_the_element_eV": {"r²SCAN": 4.05, "PBEsol": 4.08, "RPBE": 4.0}, "end_over_start_eV": {"r²SCAN": 1.3, "PBEsol": 1.15, "RPBE": 1.1}, "log10_of_the_hop's_rate_per_s": {"100 °C": {"r²SCAN": -19.2, "PBEsol": -16.1, "RPBE": -16.1, "spread": 3.1}, "400 °C": {"r²SCAN": -4.7, "PBEsol": -2.9, "RPBE": -2.9, "spread": 1.8}}, "in_r²SCAN": {"start's_distance_from_the_void_Å": 0.7, "at_the_start": {"neighbours": {"N": {"count": 3, "shortest_Å": 2.4, "mean_Å": 2.53}, "Ta": {"count": 11, "shortest_Å": 2.67, "mean_Å": 3.01}}, "charge_e": 0.73, "volume_Å³": 6.7, "moment_μB": 0.0, "atoms_near": "N 0.86 -0.04 -2.24; N -1.97 1.08 0.96; Ta -1.20 -2.28 0.70; Ta -1.22 2.40 -0.45; N 0.95 0.89 2.42; Ta 2.56 -0.38 -1.08; Ta 1.51 2.29 0.60; Ta -1.16 0.15 -2.65; Ta 1.22 -1.21 2.46; Ta -1.25 0.42 2.86; Ta -3.13 0.19 -0.53; Ta 0.55 -2.15 -2.37; Ta 1.65 -2.82 0.07; N -0.86 -1.72 2.68; Ta 1.17 2.10 -2.27"}, "host_atoms_displaced_over_1_Å_at_the_start": {"N": 1}, "rise_in_the_cell's_pressure_on_insertion_GPa": 2.38, "estimated_change_at_a_relaxed_volume_eV": {"solution_energy": -0.12, "barrier": -0.02}, "at_the_top": {"neighbours": {"N": {"count": 3, "shortest_Å": 2.32, "mean_Å": 2.42}, "Ta": {"count": 10, "shortest_Å": 2.77, "mean_Å": 3.06}}, "charge_e": 0.75, "volume_Å³": 7.0, "moment_μB": 0.0, "atoms_near": "N 0.18 -2.01 1.13; N -2.15 0.93 -0.54; N 2.29 0.54 0.97; Ta -0.13 -2.61 -0.93; Ta -0.73 1.92 -1.87; Ta -0.64 0.29 2.70; Ta 2.13 1.70 -0.88; Ta 2.26 -1.53 0.99; Ta -1.69 2.34 0.85; Ta -2.30 -0.53 -1.96; Ta 1.33 2.54 1.53; Ta -1.91 -2.33 1.45"}, "moving_most_across_the_top": "Ta, 2.8 Å from the guest", "at_the_end": {"neighbours": {"N": {"count": 3, "shortest_Å": 2.25, "mean_Å": 2.4}, "Ta": {"count": 13, "shortest_Å": 2.83, "mean_Å": 3.23}}, "charge_e": 0.78, "volume_Å³": 7.3, "moment_μB": 0.0}, "jump_Å": 2.42, "neighbours_left_behind": 6, "other_atoms_that_moved_over_1_Å": ["Ta 2.4", "Ta 1.7", "Ta 1.2"], "band": [[0.0, 0.0], [0.1, 0.28], [0.2, 0.4], [0.5, 0.97], [0.8, 1.67], [1.1, 2.04], [1.4, 2.23], [1.7, 2.39], [1.9, 1.94], [2.1, 1.5], [2.4, 1.32]], "other_bands'_tops_eV": ["3.03 (unfinished)"], "proposed_paths_that_gave_no_band": 1, "moved_with_spin": false, "rise_in_the_cell's_pressure_from_start_to_top_GPa": 0.17}}, {"cell": 1, "solution_energy_eV": {"r²SCAN": 1.78, "PBEsol": 1.79, "RPBE": 1.94}, "barrier_eV": {"r²SCAN": 2.02, "PBEsol": 2.08, "RPBE": 2.02}, "top_over_the_element_eV": {"r²SCAN": 3.8, "PBEsol": 3.87, "RPBE": 3.97}, "end_over_start_eV": {"r²SCAN": 0.37, "PBEsol": 0.47, "RPBE": 0.34}, "log10_of_the_hop's_rate_per_s": {"100 °C": {"r²SCAN": -14.4, "PBEsol": -15.2, "RPBE": -14.4, "spread": 0.8}, "400 °C": {"r²SCAN": -2.0, "PBEsol": -2.4, "RPBE": -2.0, "spread": 0.4}}, "in_r²SCAN": {"start's_distance_from_the_void_Å": 0.9, "at_the_start": {"neighbours": {"N": {"count": 1, "shortest_Å": 2.58, "mean_Å": 2.58}, "Ta": {"count": 13, "shortest_Å": 2.76, "mean_Å": 3.1}}, "charge_e": 0.71, "volume_Å³": 7.0, "moment_μB": 0.0}, "host_atoms_displaced_over_1_Å_at_the_start": {"N": 1, "Ta": 2}, "rise_in_the_cell's_pressure_on_insertion_GPa": 1.41, "estimated_change_at_a_relaxed_volume_eV": {"solution_energy": -0.04, "barrier": -0.05}, "at_the_top": {"neighbours": {"N": {"count": 1, "shortest_Å": 2.39, "mean_Å": 2.39}, "Ta": {"count": 11, "shortest_Å": 2.55, "mean_Å": 3.0}}, "charge_e": 0.69, "volume_Å³": 6.7, "moment_μB": 0.0}, "moving_most_across_the_top": "Ta, 2.5 Å from the guest", "at_the_end": {"neighbours": {"N": {"count": 1, "shortest_Å": 2.35, "mean_Å": 2.35}, "Ta": {"count": 12, "shortest_Å": 2.73, "mean_Å": 3.05}}, "charge_e": 0.71, "volume_Å³": 6.7, "moment_μB": 0.0}, "jump_Å": 2.99, "neighbours_left_behind": 8, "other_atoms_that_moved_over_1_Å": ["Ta 2.7", "Ta 2.2", "Ta 1.9", "Ta 1.9", "Ta 1.3", "Ta 1.1", "Ta 1.1"], "band": [[0.0, 0.0], [0.1, 0.6], [0.2, 0.45], [0.6, 1.47], [1.0, 1.78], [0.8, 2.1], [0.3, 1.42], [0.5, 1.64], [1.4, 1.99], [2.2, 0.89], [3.0, 0.26]], "other_bands'_tops_eV": ["5.33 (unfinished)"], "proposed_paths_that_gave_no_band": 1, "moved_with_spin": false, "rise_in_the_cell's_pressure_from_start_to_top_GPa": 0.65}}, {"cell": 2, "solution_energy_eV": {"r²SCAN": 2.04, "PBEsol": 2.03, "RPBE": 2.22}, "barrier_eV": {"PBEsol": 2.52, "RPBE": 2.3}, "top_over_the_element_eV": {"r²SCAN": 4.58, "PBEsol": 4.55, "RPBE": 4.51}, "end_over_start_eV": {"r²SCAN": 2.1, "PBEsol": 2.14, "RPBE": 1.88}, "log10_of_the_hop's_rate_per_s": {"100 °C": {"r²SCAN": -21.5, "PBEsol": -21.1, "RPBE": -18.1, "spread": 3.4}, "400 °C": {"r²SCAN": -5.9, "PBEsol": -5.7, "RPBE": -4.0, "spread": 1.9}}, "in_r²SCAN": {"start's_distance_from_the_void_Å": 0.6, "at_the_start": {"neighbours": {"N": {"count": 4, "shortest_Å": 2.27, "mean_Å": 2.45}, "Ta": {"count": 12, "shortest_Å": 2.68, "mean_Å": 3.12}}, "charge_e": 0.74, "volume_Å³": 6.5, "moment_μB": 0.0, "atoms_near": "N -1.75 0.03 -1.44; N 2.01 0.85 0.97; N -1.05 0.88 2.05; Ta -2.48 0.88 0.51; Ta 2.02 -1.14 1.34; N 0.98 -0.20 -2.49; Ta -0.20 2.51 -0.94; Ta 2.28 0.87 -1.26; Ta -1.85 -2.04 -0.73; Ta 1.34 -2.05 -1.53; Ta -0.91 -1.30 2.53; Ta 0.83 0.98 2.95; N -2.71 -1.30 1.27; Ta -0.76 -1.05 -3.28"}, "host_atoms_displaced_over_1_Å_at_the_start": {}, "rise_in_the_cell's_pressure_on_insertion_GPa": 1.34, "estimated_change_at_a_relaxed_volume_eV": {"solution_energy": -0.04, "barrier": -0.19}, "at_the_top": {"neighbours": {"N": {"count": 2, "shortest_Å": 2.24, "mean_Å": 2.49}, "Ta": {"count": 10, "shortest_Å": 2.61, "mean_Å": 3.02}}, "charge_e": 0.69, "volume_Å³": 6.8, "moment_μB": 0.0, "atoms_near": "N -0.58 1.50 -1.56; Ta 0.08 -2.60 0.17; Ta -1.83 0.33 1.83; Ta 2.58 0.14 0.40; Ta -1.50 -0.24 -2.14; Ta 0.60 2.60 -0.20; N -1.04 -1.67 1.90; N -1.68 -2.16 -1.14; Ta 0.74 -1.04 2.91; Ta -2.42 2.24 -0.63; N 2.95 0.04 -1.64; Ta 0.67 1.72 2.85; Ta 0.83 1.44 -3.15; Ta 2.61 -2.03 -1.36"}, "moving_most_across_the_top": "the guest", "at_the_end": {"neighbours": {"N": {"count": 2, "shortest_Å": 2.38, "mean_Å": 2.4}, "Ta": {"count": 12, "shortest_Å": 2.59, "mean_Å": 3.07}}, "charge_e": 0.72, "volume_Å³": 6.7, "moment_μB": 0.0}, "jump_Å": 3.79, "neighbours_left_behind": 11, "other_atoms_that_moved_over_1_Å": ["N 2.0", "Ta 1.7", "Ta 1.1"], "band": [[0.0, 0.0], [0.2, 0.88], [0.2, 0.83], [0.1, 0.11], [0.7, 0.71], [1.3, 1.82], [2.3, 2.41], [2.8, 2.66], [3.1, 2.43], [3.7, 2.07], [3.8, 2.12]], "band's_warnings": ["neb_end_point"], "other_bands'_tops_eV": ["3.27", "3.60 (unfinished)", "3.71 (unfinished)", "4.73 (unfinished)"], "moved_with_spin": false, "rise_in_the_cell's_pressure_from_start_to_top_GPa": 1.82}}, {"cell": 2, "solution_energy_eV": {"r²SCAN": 2.77, "PBEsol": 2.81, "RPBE": 2.91}, "end_over_start_eV": {"PBEsol": 1.89, "RPBE": 1.74}, "log10_of_the_hop's_rate_per_s": {"100 °C": {"r²SCAN": -21.5, "PBEsol": -20.5, "RPBE": -18.8, "spread": 2.7}, "400 °C": {"r²SCAN": -5.9, "PBEsol": -5.4, "RPBE": -4.4, "spread": 1.5}}, "in_r²SCAN": {"start's_distance_from_the_void_Å": 0.3, "at_the_start": {"neighbours": {"Ta": {"count": 12, "shortest_Å": 2.56, "mean_Å": 2.97}}, "charge_e": 0.65, "volume_Å³": 6.4, "moment_μB": 0.0, "atoms_near": "Ta -2.29 -0.60 0.99; Ta 2.03 -0.01 -1.60; Ta -0.30 -2.41 -1.14; Ta -0.88 2.11 1.58; Ta -2.21 1.45 -0.90; Ta 1.69 -1.86 1.22; Ta 2.14 1.21 1.41; Ta 0.71 2.72 -0.49; Ta -0.36 1.07 -2.96; Ta 0.45 -0.22 3.13; N 1.62 -2.15 -2.22"}, "host_atoms_displaced_over_1_Å_at_the_start": {}, "rise_in_the_cell's_pressure_on_insertion_GPa": 1.79, "estimated_change_at_a_relaxed_volume_eV": {"solution_energy": -0.07, "barrier": -0.18}, "at_the_top": {"neighbours": {"Ta": {"count": 11, "shortest_Å": 2.55, "mean_Å": 3.09}}, "charge_e": 0.67, "volume_Å³": 7.1, "moment_μB": 0.0}, "moving_most_across_the_top": "Ta, 2.7 Å from the guest", "at_the_end": {"neighbours": {"Ta": {"count": 10, "shortest_Å": 2.5, "mean_Å": 3.04}}, "charge_e": 0.66, "volume_Å³": 7.1, "moment_μB": 0.0}, "jump_Å": 3.14, "neighbours_left_behind": 9, "other_atoms_that_moved_over_1_Å": ["Ta 1.8", "Ta 1.4", "Ta 1.4", "Ta 1.1"], "band": [[0.0, 0.0], [0.2, 0.49], [0.3, 1.25], [0.5, 1.66], [1.0, 2.0], [1.8, 2.34], [2.4, 2.3], [2.5, 2.59], [2.8, 2.47], [3.1, 2.16], [3.1, 2.04]], "other_bands'_tops_eV": ["2.72 (unfinished)", "3.06 (unfinished)", "4.42 (unfinished)", "5.09 (unfinished)"], "moved_with_spin": false, "rise_in_the_cell's_pressure_from_start_to_top_GPa": 1.55}}, {"cell": 3, "solution_energy_eV": {"r²SCAN": 2.97, "PBEsol": 3.05, "RPBE": 3.14}, "barrier_eV": {"r²SCAN": 1.93, "PBEsol": 1.85, "RPBE": 1.79}, "top_over_the_element_eV": {"r²SCAN": 4.9, "PBEsol": 4.9, "RPBE": 4.93}, "end_over_start_eV": {"r²SCAN": 0.57, "PBEsol": 0.51, "RPBE": 0.43}, "log10_of_the_hop's_rate_per_s": {"100 °C": {"r²SCAN": -13.2, "PBEsol": -12.1, "RPBE": -11.3, "spread": 1.9}, "400 °C": {"r²SCAN": -1.3, "PBEsol": -0.7, "RPBE": -0.3, "spread": 1.0}}, "in_r²SCAN": {"start's_distance_from_the_void_Å": 0.2, "at_the_start": {"neighbours": {"N": {"count": 1, "shortest_Å": 2.39, "mean_Å": 2.39}, "Ta": {"count": 11, "shortest_Å": 2.57, "mean_Å": 2.91}}, "charge_e": 0.67, "volume_Å³": 6.3, "moment_μB": 0.0, "atoms_near": "N 2.34 -0.24 -0.45; Ta 1.50 1.79 -1.09; Ta -0.62 0.06 -2.53; Ta -1.58 -2.13 -0.24; Ta -0.38 2.28 1.40; Ta -2.25 0.30 1.55; Ta 2.21 -0.07 1.64; Ta 1.46 -2.34 -0.30; Ta -0.41 -1.72 2.32; N -0.05 2.17 -2.45; Ta -3.05 0.39 -1.43; Ta -1.54 2.85 -1.07; Ta 2.32 -0.50 -2.59"}, "host_atoms_displaced_over_1_Å_at_the_start": {}, "rise_in_the_cell's_pressure_on_insertion_GPa": 1.71, "estimated_change_at_a_relaxed_volume_eV": {"solution_energy": -0.06, "barrier": -0.06}, "at_the_top": {"neighbours": {"N": {"count": 1, "shortest_Å": 2.37, "mean_Å": 2.37}, "Ta": {"count": 10, "shortest_Å": 2.49, "mean_Å": 2.96}}, "charge_e": 0.65, "volume_Å³": 6.6, "moment_μB": 0.0}, "moving_most_across_the_top": "the guest", "at_the_end": {"neighbours": {"N": {"count": 1, "shortest_Å": 2.47, "mean_Å": 2.47}, "Ta": {"count": 12, "shortest_Å": 2.51, "mean_Å": 3.09}}, "charge_e": 0.71, "volume_Å³": 7.0, "moment_μB": 0.0}, "jump_Å": 3.48, "neighbours_left_behind": 7, "other_atoms_that_moved_over_1_Å": ["Ta 1.4"], "band": [[0.0, 0.0], [0.5, 0.61], [1.1, 1.59], [1.7, 1.87], [2.3, 1.59], [2.8, 1.13], [3.1, 0.85], [3.5, 0.5]], "other_bands'_tops_eV": ["1.87", "1.90", "2.48 (unfinished)", "2.87 (unfinished)"], "moved_with_spin": false, "rise_in_the_cell's_pressure_from_start_to_top_GPa": 0.67}}, {"cell": 3, "took_the_site_of_a_host_atom": "Ta", "solution_energy_eV": {"PBEsol": 3.65, "RPBE": 3.64}, "barrier_eV": {"PBEsol": 0.92, "RPBE": 0.93}, "top_over_the_element_eV": {"PBEsol": 4.57, "RPBE": 4.57}, "end_over_start_eV": {"RPBE": 0.51}, "log10_of_the_hop's_rate_per_s": {"100 °C": {"r²SCAN": -0.4, "PBEsol": 0.5, "RPBE": 0.3, "spread": 0.9}, "400 °C": {"r²SCAN": 5.8, "PBEsol": 6.3, "RPBE": 6.2, "spread": 0.5}}, "in_r²SCAN": {"start's_distance_from_the_void_Å": 1.5, "at_the_start": {"neighbours": {"N": {"count": 1, "shortest_Å": 2.78, "mean_Å": 2.78}, "Ta": {"count": 11, "shortest_Å": 2.64, "mean_Å": 3.11}}, "charge_e": 0.69, "volume_Å³": 7.5, "moment_μB": 0.0, "atoms_near": "Ta -1.15 -1.15 -2.08; Ta -1.74 1.62 1.20; Ta 2.22 1.06 1.26; N 0.41 2.32 1.48; Ta 1.61 -2.27 -0.92; Ta 2.45 0.84 -1.57; Ta 1.03 -1.11 2.64; Ta 0.80 3.11 -0.48; Ta -3.15 -1.03 -0.07; Ta -1.18 -2.85 1.57; Ta 0.21 1.81 -3.04; N 0.25 -3.55 0.17"}, "host_atoms_displaced_over_1_Å_at_the_start": {"Ta": 1}, "rise_in_the_cell's_pressure_on_insertion_GPa": 2.86, "estimated_change_at_a_relaxed_volume_eV": {"solution_energy": -0.18, "barrier": 0.01}, "at_the_top": {"neighbours": {"N": {"count": 1, "shortest_Å": 2.58, "mean_Å": 2.58}, "Ta": {"count": 12, "shortest_Å": 2.55, "mean_Å": 3.09}}, "charge_e": 0.69, "volume_Å³": 7.0, "moment_μB": 0.0, "atoms_near": "Ta -0.26 -2.19 -1.28; N -1.47 -2.10 0.29; Ta -2.24 0.75 -1.43; Ta 0.93 2.13 -1.52; Ta 0.55 2.36 1.35; Ta 2.15 -0.10 1.88; Ta -0.58 0.25 2.79; Ta 0.18 -2.50 1.58; Ta 2.43 -2.12 -0.61; Ta -0.24 0.23 -3.30; Ta -2.86 -1.47 1.60"}, "moving_most_across_the_top": "Ta, 2.8 Å from the guest", "at_the_end": {"neighbours": {"N": {"count": 1, "shortest_Å": 2.66, "mean_Å": 2.66}, "Ta": {"count": 12, "shortest_Å": 2.55, "mean_Å": 3.03}}, "charge_e": 0.68, "volume_Å³": 6.7, "moment_μB": 0.0}, "jump_Å": 2.37, "neighbours_left_behind": 6, "other_atoms_that_moved_over_1_Å": ["Ta 1.8", "Ta 1.4", "N 1.0"], "band": [[0.0, 0.0], [0.1, 0.17], [0.2, 0.24], [0.6, 0.4], [0.8, 0.5], [1.2, 0.6], [1.5, 0.73], [1.8, 0.88], [2.0, 1.03], [2.1, 0.71], [2.4, 0.53]], "other_bands'_tops_eV": ["1.14", "1.63 (unfinished)"], "moved_with_spin": false, "rise_in_the_cell's_pressure_from_start_to_top_GPa": -0.11}}], "run_times": ["a search for paths on the learned potential PET-MAD-S 1.6 (101 atoms): 1,856 s on 16 vCPUs (Intel Xeon).", "r²SCAN relaxations and elastic bands in our DFT code, for a guest in a void, 13 runs (101 atoms): 22 to 149 s each on one H100.", "searches for saddles and their ends with a learned potential, and not DFT, 6 runs (101 atoms): 20 to 91 s each on one shared H100.", "searches for lower electronic states, and single points in r²SCAN, PBEsol and RPBE, in our DFT code, 7 runs (100 to 101 atoms): 65 to 155 s each on one H100.", "a search for paths on the learned potential PET-MAD-S 1.6 (101 atoms): 1,783 s on 4 vCPUs (AMD EPYC).", "r²SCAN relaxation of an element's crystal in our DFT code (1 atoms): 8 s on 8 vCPUs (AMD EPYC).", "PBEsol relaxation of an element's crystal in our DFT code (1 atoms): 6 s on 8 vCPUs (AMD EPYC).", "RPBE relaxation of an element's crystal in our DFT code (1 atoms): 7 s on 8 vCPUs (AMD EPYC).", "searches for lower electronic states, and single points in r²SCAN, PBEsol and RPBE, in our DFT code, 2 runs (100 atoms): 51 to 53 s each on one H200."]}